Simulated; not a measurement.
{"material": "amorphous SiO₂/largely crystalline HfO₂ with an oxide layer of 50% Gd and 50% La", "family": "dipole layers between amorphous silica and largely crystalline hafnia", "design": {"dopant": "La", "codopant": "Gd", "share": 50}, "added_cations_1e14_per_cm2": {"Gd": 3.63, "La": 3.63}, "method": "Learned potentials made this structure. NEP89 quenched the two films, and PET-MAD relaxed them, and then, with every mass set to 25 u, melted the middle of the stack at 5000 K, held it at 3200 K for 4.5 ps, cooled it to 1400 K in 9 ps and then to 100 K, and relaxed it. r²SCAN in VASP at 420 eV (PAW, Γ point, dipole correction) then relaxed it for up to 12 steps, towards 0.12 eV/Å. Atoms tagged 0 stayed where the potentials put them, and those tagged 2 moved as one body. A threshold shift is the vacuum step of a blank, which is the same stack with a layer of HfO₂, less this stack's. The learned potential is poor for open 4f shells, so it melted Y in place of Gd, and only the DFT relaxation tells the two apart. There Gd is trivalent, with its 4f electrons held in the core, so their levels are left out of the gap. Our DFT code has no PAW file of Eu, Gd or Yb with 4f in the core, so VASP calculated these cells. The undoped ones are our DFT code's.", "check_against_measurements": "This method missed its check: for six elements, differences between mean shifts were 0.32 V off, where 0.25 was allowed and predicting no change gives 0.44. That supports a large change's direction, and not its size. The other quantities are unchecked. Measured with Gd alone, in other stacks: about −0.35 V from a cap of unknown dose, though +0.11 V without the gate's silicon overlayer (Caraveo-Frescas et al., Applied Physics Letters, 2012).", "limits": "There is no silicon channel, gate metal or fixed charge, and the layer was put at the interface by hand. The potentials have no explicit long-range electrostatics. PET-MAD's energies favour large dipoles more than r²SCAN's do, so it probably exaggerates differences between layers. The slab's free faces can set its gap. The melt's height is fixed by an assumed volume for each oxide, which the added thickness mostly repeats.", "note": "This is one small glass. Its step scatters from glass to glass by 0.6 to 1.2 V, depending on the layer, so only the mean of many is a prediction. A state's shares are of its weight inside VASP's PAW spheres, and another division would give other shares.", "zero_of_the_shifts": "The blank only adds HfO₂ to HfO₂, which should shift nothing, yet its vacuum step lies 0.26 ± 0.05 V from that of the stack with no layer, for an unknown cause. So the zero of these shifts is unsure by about that much, and those from the blank were mostly more negative than the measured ones.", "threshold_shift_of_all_cells_V": {"mean": -0.617, "standard_error": 0.077, "cells": 128, "mean_from_the_stack_with_no_layer": -0.352}, "r2SCAN": {"vacuum_step_hafnia_less_silica_eV": -0.629, "slab_gap_eV": 4.116, "highest_filled_state_shares": {"O": 0.94, "Si": 0.0, "Hf": 0.06, "Gd": 0.0, "La": 0.0}, "lowest_empty_state_shares": {"O": 0.18, "Si": 0.0, "Hf": 0.38, "Gd": 0.03, "La": 0.42}, "threshold_shift_V": -0.346, "largest_force_left_eV_per_angstrom": 0.17, "dopants": {"Gd": {"effective_coordination_number": 5.36, "oxygen_bond_angstrom": 2.277, "share_of_its_oxygens_on_Si": 0.17, "share_of_its_oxygens_on_Hf": 0.83}, "La": {"effective_coordination_number": 5.91, "oxygen_bond_angstrom": 2.45, "share_of_its_oxygens_on_Si": 0.23, "share_of_its_oxygens_on_Hf": 0.86}}, "Si_O_Si_bridges": 44, "oxygens_on_one_Si": 8, "O_O_bonds": 0}, "structure_from_the_learned_potentials": {"cell_angstrom": [10.5, 10.5, 30.0], "elements": "O O O O O O Si O Si Si Si O O O O O Si Si Si O O O O O O Si Si Si O O O Si O O O O Si O O O O Si O O O O Si Si O O Si Si O O Si O O O O O Si Si Si Si O O O Si O O O Si O O Hf O O Hf O Hf O O O Hf O Hf O O O O Hf O Hf Hf Hf Hf O O O O O O Hf O O O Hf O Hf O O O O Hf O O Hf Hf O O O Hf O O Hf O Hf O O O Hf Hf O O O Hf Hf O O O O Hf O O O O O O Gd La La O O Gd La O Gd O O La O Gd O O", "tags": "10111001101101000101001001100010000101111001000010001111001111100101010121112212222122111221211121121122211112112222121221122112211122122111222111111111111111111111", "positions_angstrom": [[7.724, 2.481, 10.156], [5.072, 6.774, 6.717], [5.749, 4.185, 9.831], [8.069, 10.43, 12.646], [0.921, 7.692, 12.282], [7.881, 7.636, 6.379], [1.552, 8.604, 6.722], [5.095, 6.681, 10.333], [4.517, 5.25, 9.849], [4.148, 9.952, 6.554], [8.009, 9.537, 11.312], [3.603, 5.015, 13.415], [2.979, 3.093, 6.624], [2.924, 2.686, 12.341], [3.766, 5.393, 8.446], [9.77, 1.144, 8.811], [4.413, 2.364, 6.855], [6.516, 8.033, 14.95], [8.202, 1.289, 9.215], [3.393, 4.692, 10.815], [1.189, 4.68, 8.206], [5.832, 3.13, 6.547], [4.134, 0.562, 13.233], [2.469, 7.542, 7.586], [9.342, 5.638, 5.658], [0.464, 6.19, 12.86], [4.082, 1.592, 11.989], [9.357, 4.074, 6.105], [6.7, 7.83, 8.571], [0.802, 9.751, 7.585], [1.264, 4.908, 12.206], [0.252, 5.694, 9.067], [4.373, 0.968, 6.007], [9.897, 6.681, 8.066], [2.63, 5.498, 6.123], [6.693, 8.571, 11.204], [3.447, 0.871, 9.008], [8.05, 8.629, 14.99], [0.832, 9.7, 10.13], [4.59, 5.13, 18.53], [9.775, 4.844, 10.095], [7.42, 2.819, 6.827], [1.883, 1.278, 8.825], [3.807, 1.567, 20.887], [0.444, 3.66, 6.017], [4.423, 2.023, 8.444], [1.805, 4.212, 6.749], [0.62, 0.262, 8.825], [7.72, 6.332, 10.378], [3.784, 10.035, 8.147], [9.432, 7.019, 6.526], [6.34, 7.835, 6.993], [5.842, 9.419, 14.295], [9.399, 5.918, 12.49], [6.54, 7.385, 10.12], [0.855, 6.94, 9.957], [8.34, 2.939, 5.419], [7.462, 1.465, 7.76], [6.121, 6.705, 14.184], [3.797, 0.794, 10.606], [2.76, 4.313, 12.235], [8.644, 5.318, 11.191], [4.327, 10.045, 14.5], [3.541, 6.37, 7.172], [8.438, 3.956, 7.503], [7.818, 10.439, 9.969], [2.795, 9.296, 5.849], [6.572, 3.3, 10.9], [5.598, 9.187, 6.429], [10.38, 7.993, 16.349], [0.24, 7.899, 5.982], [0.372, 8.266, 10.812], [7.894, 3.12, 22.563], [3.557, 10.223, 18.57], [4.413, 6.506, 20.22], [2.65, 6.643, 19.389], [7.893, 10.121, 22.563], [4.055, 1.366, 23.06], [4.481, 0.269, 15.936], [1.39, 6.615, 24.155], [7.937, 1.368, 24.52], [10.422, 6.617, 22.761], [10.421, 3.117, 22.763], [8.226, 3.104, 20.249], [2.684, 4.866, 24.531], [1.39, 3.115, 24.156], [1.359, 8.894, 19.934], [9.286, 1.602, 21.015], [3.666, 3.221, 16.099], [7.937, 4.868, 24.518], [6.644, 3.115, 24.15], [4.093, 8.47, 20.886], [9.307, 4.866, 23.048], [5.143, 3.162, 19.621], [2.978, 4.707, 17.288], [8.374, 6.781, 19.686], [0.244, 1.366, 24.576], [9.109, 1.549, 15.441], [4.528, 5.647, 16.075], [5.497, 1.365, 24.581], [6.83, 4.094, 18.814], [6.534, 2.131, 20.48], [1.39, 10.115, 24.156], [0.243, 4.867, 24.577], [2.643, 6.619, 22.574], [8.795, 5.025, 20.725], [7.697, 0.414, 14.596], [10.07, 10.128, 17.725], [3.549, 1.544, 17.124], [10.42, 10.116, 22.764], [7.037, 4.476, 16.153], [1.317, 1.146, 20.153], [5.168, 10.116, 22.768], [6.644, 6.615, 24.149], [2.684, 1.369, 24.532], [5.497, 8.365, 24.581], [6.209, 5.826, 17.387], [9.307, 1.366, 23.048], [6.53, 1.979, 14.792], [2.642, 3.12, 22.572], [7.894, 6.62, 22.563], [2.085, 2.926, 20.578], [7.988, 8.842, 18.942], [2.685, 8.368, 24.53], [4.056, 8.366, 23.058], [6.232, 6.884, 19.377], [8.687, 8.766, 16.989], [5.497, 4.866, 24.581], [7.936, 8.367, 24.517], [5.412, 1.764, 18.071], [2.819, 10.178, 20.439], [0.964, 6.663, 20.469], [0.243, 8.365, 24.578], [5.168, 3.116, 22.768], [3.072, 3.028, 18.771], [6.644, 10.115, 24.15], [9.308, 8.366, 23.047], [1.15, 4.668, 20.636], [8.234, 6.589, 17.554], [9.544, 7.936, 20.915], [5.168, 6.615, 22.766], [4.055, 4.865, 23.059], [2.642, 10.122, 22.574], [4.206, 4.631, 20.96], [7.381, 10.493, 16.724], [3.254, 8.865, 14.682], [2.112, 6.469, 16.692], [10.34, 6.535, 18.878], [3.071, 6.725, 14.728], [9.739, 10.165, 20.037], [5.704, 4.253, 14.318], [1.007, 3.969, 17.055], [0.817, 6.152, 14.419], [7.259, 2.434, 16.98], [5.86, 9.743, 18.286], [7.515, 4.262, 11.851], [0.032, 1.865, 17.001], [6.127, 7.907, 16.587], [5.517, 2.468, 11.853], [1.662, 8.944, 17.367], [9.291, 8.549, 11.075], [10.419, 5.862, 16.609], [1.818, 0.728, 16.693], [8.945, 2.402, 18.433]]}, "structure_after_r2SCAN": {"cell_angstrom": [10.5, 10.5, 30.0], "elements": "O O O O O O Si O Si Si Si O O O O O Si Si Si O O O O O O Si Si Si O O O Si O O O O Si O O O O Si O O O O Si Si O O Si Si O O Si O O O O O Si Si Si Si O O O Si O O O Si O O Hf O O Hf O Hf O O O Hf O Hf O O O O Hf O Hf Hf Hf Hf O O O O O O Hf O O O Hf O Hf O O O O Hf O O Hf Hf O O O Hf O O Hf O Hf O O O Hf Hf O O O Hf Hf O O O O Hf O O O O O O Gd La La O O Gd La O Gd O O La O Gd O O", "tags": "10111001101101000101001001100010000101111001000010001111001111100101010121112212222122111221211121121122211112112222121221122112211122122111222111111111111111111111", "positions_angstrom": [[7.754, 2.468, 10.174], [5.072, 6.774, 6.717], [5.83, 4.21, 9.763], [8.153, 10.509, 12.533], [0.976, 7.72, 12.245], [7.881, 7.636, 6.379], [1.552, 8.604, 6.722], [5.114, 6.666, 10.343], [4.561, 5.234, 9.824], [4.148, 9.952, 6.554], [8.037, 9.548, 11.262], [3.704, 5.077, 13.317], [2.979, 3.093, 6.624], [2.932, 2.694, 12.361], [3.766, 5.393, 8.446], [9.77, 1.144, 8.811], [4.413, 2.364, 6.855], [6.739, 8.145, 14.821], [8.202, 1.289, 9.215], [3.46, 4.598, 10.759], [1.189, 4.68, 8.206], [5.832, 3.13, 6.547], [4.232, 0.617, 13.214], [2.469, 7.542, 7.586], [9.342, 5.638, 5.658], [0.541, 6.209, 12.816], [4.105, 1.628, 11.973], [9.357, 4.074, 6.105], [6.7, 7.83, 8.571], [0.802, 9.751, 7.585], [1.335, 4.938, 12.139], [0.252, 5.694, 9.067], [4.373, 0.968, 6.007], [9.897, 6.681, 8.066], [2.63, 5.498, 6.123], [6.707, 8.592, 11.196], [3.447, 0.871, 9.008], [8.262, 8.773, 14.854], [0.865, 9.709, 10.118], [4.849, 5.354, 18.398], [9.777, 4.843, 10.081], [7.42, 2.819, 6.827], [1.883, 1.278, 8.825], [4.14, 1.8, 20.717], [0.444, 3.66, 6.017], [4.423, 2.023, 8.444], [1.805, 4.212, 6.749], [0.62, 0.262, 8.825], [7.747, 6.36, 10.389], [3.784, 10.035, 8.147], [9.432, 7.019, 6.526], [6.34, 7.835, 6.993], [5.994, 9.504, 14.199], [9.47, 5.929, 12.466], [6.552, 7.395, 10.128], [0.872, 6.943, 9.935], [8.34, 2.939, 5.419], [7.462, 1.465, 7.76], [6.364, 6.816, 14.046], [3.802, 0.803, 10.604], [2.825, 4.321, 12.204], [8.672, 5.34, 11.19], [4.515, 10.16, 14.503], [3.541, 6.37, 7.172], [8.438, 3.956, 7.503], [7.812, 10.405, 9.893], [2.795, 9.296, 5.849], [6.604, 3.323, 10.873], [5.598, 9.187, 6.429], [10.624, 8.128, 16.194], [0.24, 7.899, 5.982], [0.399, 8.276, 10.788], [8.249, 3.362, 22.375], [3.825, 10.403, 18.431], [4.685, 6.728, 20.065], [2.931, 6.922, 19.249], [8.248, 10.363, 22.376], [4.41, 1.609, 22.872], [4.774, 0.424, 15.894], [1.745, 6.858, 23.968], [8.293, 1.611, 24.333], [10.777, 6.86, 22.574], [10.776, 3.359, 22.576], [8.537, 3.329, 20.086], [3.04, 5.108, 24.344], [1.745, 3.358, 23.968], [1.647, 9.121, 19.822], [9.65, 1.869, 20.84], [3.998, 3.359, 16.007], [8.292, 5.11, 24.331], [7.0, 3.357, 23.962], [4.424, 8.717, 20.709], [9.662, 5.109, 22.86], [5.449, 3.316, 19.541], [3.266, 4.86, 17.164], [8.656, 7.015, 19.571], [0.599, 1.608, 24.388], [9.324, 1.662, 15.222], [4.74, 5.818, 15.936], [5.853, 1.607, 24.394], [7.096, 4.284, 18.707], [6.88, 2.315, 20.349], [1.746, 10.357, 23.968], [0.598, 5.109, 24.39], [2.999, 6.862, 22.386], [9.123, 5.25, 20.553], [7.876, 0.555, 14.48], [10.332, 10.298, 17.534], [3.813, 1.7, 17.065], [10.775, 10.358, 22.577], [7.248, 4.638, 16.045], [1.64, 1.372, 19.988], [5.523, 10.358, 22.581], [6.999, 6.857, 23.961], [3.04, 1.611, 24.345], [5.852, 8.607, 24.393], [6.471, 5.998, 17.276], [9.663, 1.608, 22.86], [6.727, 2.115, 14.664], [2.998, 3.363, 22.385], [8.25, 6.862, 22.375], [2.384, 3.16, 20.428], [8.278, 9.028, 18.785], [3.04, 8.61, 24.342], [4.412, 8.608, 22.871], [6.509, 7.098, 19.247], [8.958, 8.933, 16.836], [5.852, 5.108, 24.393], [8.292, 8.61, 24.33], [5.674, 1.908, 18.011], [3.097, 10.399, 20.29], [1.251, 6.918, 20.332], [0.598, 8.607, 24.39], [5.523, 3.358, 22.581], [3.381, 3.231, 18.639], [7.0, 10.357, 23.962], [9.663, 8.608, 22.86], [1.483, 4.913, 20.437], [8.485, 6.747, 17.45], [9.835, 8.185, 20.769], [5.524, 6.857, 22.579], [4.41, 5.108, 22.872], [2.998, 10.364, 22.386], [4.517, 4.853, 20.802], [7.616, 10.622, 16.58], [3.409, 9.016, 14.751], [2.334, 6.6, 16.594], [10.618, 6.814, 18.754], [3.21, 6.856, 14.605], [10.03, 10.411, 19.857], [5.839, 4.374, 14.257], [1.322, 4.089, 16.938], [0.937, 6.173, 14.356], [7.494, 2.581, 16.861], [6.106, 9.864, 18.195], [7.542, 4.282, 11.833], [0.302, 2.013, 16.768], [6.361, 8.023, 16.461], [5.518, 2.518, 11.792], [1.93, 9.065, 17.228], [9.315, 8.552, 11.026], [10.624, 5.967, 16.562], [2.121, 0.88, 16.552], [9.235, 2.588, 18.272]]}, "run_times": ["melt and quench of 2 cells with the learned potential PET-MAD, 64 runs (164 atoms): 2,233 to 5,214 s each on 4 vCPUs (AMD EPYC, Intel Xeon).", "r²SCAN relaxation in VASP, 128 runs (164 atoms): 1,324 to 6,794 s each on 16 vCPUs (AMD EPYC, Intel Xeon).", "HSE06 single point in VASP, 4 runs (164 atoms): 1,535 to 2,508 s each on 16 vCPUs (AMD EPYC)."]}